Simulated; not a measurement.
{"formula": "CdP2O6", "space_group": "C2/c", "property": "elastic stiffness", "method": {"name": "r²SCAN, from the stresses under strains of about 1% with the atoms relaxed, at 0 K", "program": "dft", "known_error": "In our tests of r²SCAN on semiconductors and insulators without moments, the bulk modulus was typically 6% from the measured one (167 crystals), and the shear modulus 4%, mostly too high (57)."}, "notes": ["The constants are the independent ones, in Voigt's notation, with x along a and y in the plane of a and b.", "The first three moduli are a polycrystal's, as Hill's means of Reuss's and Voigt's bounds, and they give the sound speeds and the Debye temperature. The hydrostatic bulk modulus is a single crystal's, in the limit of zero pressure. The minimum conductivity is Cahill's estimate of what vibrations alone would carry in the same solid fully disordered, at high temperature, and isn't the crystal's.", "An elastically stable crystal can still have unstable vibrations.", "The remaining notes are on the crystal's structure and ground state.", "A real form can lie above another if it is made at high pressure or temperature. DFT can also misrank two forms, as r²SCAN puts rutile above anatase, and hcp Co above bcc.", "The gap in r²SCAN is typically 20 to 30% too narrow, by our tests."], "values": {"bulk_modulus_GPa": 50.3, "shear_modulus_GPa": 24.3, "young_modulus_GPa": 62.8, "poisson_ratio": 0.29, "elastically_stable": true, "elastic_constants_GPa": {"C11": 67.5, "C12": 33.8, "C13": 30.7, "C22": 94.2, "C23": 51.7, "C33": 72.9, "C44": 52.1, "C55": 24.5, "C66": 21.7, "C15": 11.3, "C25": -3.8, "C35": -6.2, "C46": -8.0}, "density_g_per_cm3": 3.66, "hydrostatic_bulk_modulus_GPa": 48.8, "bulk_modulus_bounds_GPa": [48.8, 51.9], "shear_modulus_bounds_GPa": [21.1, 27.6], "universal_anisotropy_index": 1.6, "bulk_over_shear_modulus": 2.07, "young_moduli_along_x_y_z_GPa": [44.1, 54.6, 39.6], "linear_compressibilities_along_x_y_z_per_TPa": [10.7, 2.85, 6.97], "longitudinal_sound_speed_km_per_s": 4.76, "transverse_sound_speed_km_per_s": 2.58, "mean_sound_speed_km_per_s": 2.88, "debye_temperature_K": 358, "minimum_lattice_thermal_conductivity_W_per_m_K": 0.97}, "measured": ["Measured on Cd(PO3)2 (orthorhombic, P212121): density 3.88 g/cm³ (X-ray diffraction)."], "structure": {"cell": {"a": 12.498, "b": 8.648, "c": 10.473, "beta": 119.87}, "sites": [["Cd", "4c", 0.25, 0.25, 0], ["Cd", "4e", 0, 0.5356, 0.25], ["P", "8f", 0.0074, 0.2304, 0.4778], ["P", "8f", 0.1892, 0, 0.6899], ["O", "8f", 0.0415, 0.2584, 0.9184], ["O", "8f", 0.0489, 0.3633, 0.4257], ["O", "8f", 0.0931, 0.1361, 0.163], ["O", "8f", 0.1175, 0.1077, 0.5483], ["O", "8f", 0.2064, 0.4308, 0.8239], ["O", "8f", 0.219, 0.079, 0.8277]], "relaxed_in": "r²SCAN", "starting_structure": "a measured one from the Crystallography Open Database"}, "ground_state": {"method": "r²SCAN", "program": "dft", "energy_above_hull_meV_per_atom": 7, "magnetic_order": "none"}, "notes_on_the_results": {"notes": ["The remaining notes are on the crystal's structure and ground state.", "The crystal lies 7 meV per atom above another structure of this formula, one from the Materials Project in space group Pbca."]}, "run_times": {"this_property": ["r²SCAN relaxation in a fixed cell for the elastic constants, 9 runs (36 atoms, 45 k-points): from 15 s (2 steps) to 40 s (7 steps) on 16 vCPUs (AMD EPYC), summing to 4.8 min."]}}